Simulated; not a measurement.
{"material": "amorphous Ge₁₃S₄₉Se₂₇Te₁₁", "nominal_atomic_percent": {"Ge": 13.0, "S": 49.0, "Se": 27.0, "Te": 11.0}, "how_its_cells_were_made": "A learned potential (a NEP) cooled 6 melts of about 100 atoms (starting temperature 1200 K) at 0.7 K/ps, under 0.3 GPa, and another, PET-MAD, annealed them. VASP, in r²SCAN+rVV10 without spin, then relaxed each glass's atoms and volume at 0 K. The melts were cooled under a load, which was chosen to bring six trial glasses near their measured densities. So fast a quench leaves more disorder than a real glass has, and the composition may really crystallise or unmix.", "cell": "Number 3 of 6. One cell's values scatter about the glass's.", "atoms_in_the_cell": {"Ge": 13, "S": 49, "Se": 27, "Te": 11}, "structure": {"method": "A learned potential's quench, last relaxed in r²SCAN+rVV10 by our DFT code.", "cubic_cell_side_angstrom": 14.245, "positions_angstrom": {"Ge": [[9.77, 1.95, 7.65], [6.49, 11.21, 5.65], [6.45, 5.9, 9.65], [13.75, 2.44, 7.43], [0.09, 7.68, 3.1], [12.13, 10.1, 13.21], [4.62, 2.57, 1.9], [4.35, 0.69, 10.23], [6.5, 2.51, 8.21], [5.64, 13.82, 6.8], [1.47, 10.9, 4.68], [3.92, 0.86, 13.14], [10.06, 1.01, 1.23]], "S": [[0.52, 5.51, 11.2], [4.75, 2.74, 9.51], [0.02, 10.57, 10.3], [13.6, 4.14, 1.04], [4.76, 12.59, 5.15], [11.71, 1.47, 13.97], [12.73, 6.13, 3.59], [1.62, 0.91, 3.63], [10.63, 1.38, 12.2], [9.02, 3.19, 5.88], [10.7, 7.28, 11.47], [7.29, 4.58, 8.02], [5.8, 0.88, 2.77], [2.46, 1.11, 11.4], [1.35, 1.19, 7.65], [5.76, 1.72, 6.23], [10.94, 3.43, 8.91], [1.39, 9.18, 9.63], [11.79, 13.05, 3.26], [2.56, 10.43, 6.6], [8.59, 4.07, 13.97], [4.89, 11.22, 12.86], [2.72, 5.6, 8.71], [10.16, 13.16, 2.02], [8.17, 0.78, 0.03], [14.01, 9.47, 4.37], [13.66, 4.37, 3.07], [8.69, 1.91, 4.35], [5.66, 0.15, 11.93], [7.79, 7.67, 9.38], [7.61, 12.76, 6.83], [5.46, 4.64, 2.22], [12.26, 12.29, 12.6], [11.1, 0.34, 6.91], [10.81, 11.9, 9.23], [8.2, 4.05, 12.03], [14.08, 9.79, 0.04], [2.06, 6.62, 3.03], [1.94, 4.43, 10.2], [4.58, 2.83, 13.92], [10.55, 10.09, 6.34], [7.91, 10.68, 3.99], [12.2, 8.65, 11.4], [8.1, 1.14, 8.95], [6.42, 5.2, 11.76], [12.33, 1.63, 5.85], [10.95, 6.56, 7.12], [12.67, 2.41, 9.39], [13.46, 12.98, 2.03]], "Se": [[2.53, 2.82, 3.09], [1.48, 6.24, 13.06], [11.49, 5.57, 12.67], [3.18, 10.9, 2.96], [6.26, 4.68, 4.27], [0.1, 4.6, 6.59], [9.6, 10.9, 10.81], [5.94, 8.34, 2.28], [13.31, 7.89, 0.97], [10.18, 2.72, 2.84], [4.21, 13.22, 8.62], [3.1, 13.68, 0.58], [10.14, 5.7, 0.27], [7.82, 8.5, 3.75], [1.11, 8.92, 7.49], [9.22, 13.99, 12.6], [12.02, 10.56, 7.99], [0.1, 12.82, 5.16], [10.51, 9.65, 0.66], [4.29, 6.96, 9.48], [5.57, 9.33, 6.79], [1.43, 4.36, 0.19], [0.1, 12.76, 13.08], [0.03, 0.77, 1.94], [7.35, 11.45, 9.97], [11.2, 8.16, 5.57], [2.89, 10.33, 13.19]], "Te": [[5.81, 9.83, 11.0], [7.65, 7.88, 6.95], [0.27, 13.26, 7.67], [13.13, 6.25, 8.11], [2.9, 9.05, 1.15], [5.52, 13.29, 1.19], [4.22, 5.1, 5.76], [1.24, 12.64, 10.75], [3.45, 7.51, 4.87], [8.26, 10.52, 14.07], [7.01, 8.09, 0.0]]}}, "density": {"method": "The volume that VASP's r²SCAN+rVV10 gave after the learned potential's quench.", "known_error": "It was about 4% under the measured density in 32 chalcogenide glasses and films.", "g_per_cm3": 3.48}, "thermal_conductivity": {"method": "Calculated by the harmonic theory of Allen and Feldman, in r²SCAN+rVV10 without spin, by our plane-wave PAW DFT code. That relaxed the cell's atoms again at its volume, to 0.003 eV/Å, and found its force constants by perturbation theory, at 300 eV and Γ. They were interpolated to 4×4×4 wavevectors, with the long-ranged forces of the Born charges. A mode's diffusivity sums its couplings to the others by the heat flux, and we gave that sum's delta function a Gaussian's standard deviation of 0.48 meV, which is four spacings of the lower half of the modes. The modes have Bose–Einstein statistics, and the structure is frozen at every temperature. Anharmonicity, the long free paths of sound waves, any electrons' heat and a film's interfaces are left out.", "known_error": "It usually reads low, and it failed its check on changes. For about 35 chalcogenide glasses and films at room temperature, it gave a median of about 0.75 of the measured value, and 0.6 to 1.15 for eight in ten. Most bulk selenides read about 0.7, as did Ge₂Sb₂Te₅, the best-measured film, while one laboratory's films and two Te-rich glasses mostly read high. It followed the changes among bulk Ge–Ga–Se glasses, but among like tellurides it did worse than assuming none. Other temperatures are unchecked, and many such glasses soften or crystallise below 600 K.", "at_300_k_w_per_m_k": 0.135, "along_x_y_and_z_at_300_k_w_per_m_k": [0.132, 0.129, 0.144], "by_temperature_w_per_m_k": {"100 K": 0.123, "150 K": 0.13, "200 K": 0.133, "250 K": 0.134, "300 K": 0.135, "400 K": 0.136, "500 K": 0.137, "600 K": 0.137}}, "dielectric_response": {"method": "Perturbation theory in r²SCAN+rVV10 by our DFT code, on one shifted k-point, with the ions' part from the harmonic modes at Γ. One soft mode can dominate that part in a cell.", "known_error": "These weren't checked against measurements, and defect levels in a quenched cell's gap can inflate them. In 99 chalcogenide cells the electronic constant was a median 6% above that of a method in VASP, and the static one 9%.", "electronic_dielectric_constant": 6.35, "static_dielectric_constant": 8.18, "mean_born_charges_e": {"Ge": 2.62, "S": -0.75, "Se": -0.24, "Te": 0.82}}, "run_times": ["r²SCAN+rVV10 relaxation, perturbation theory with a field and Allen–Feldman sums in our DFT code (100 atoms): 809 s on 16 vCPUs (AMD EPYC)."]}